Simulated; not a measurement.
{"formula": "Ca2BN2Cl", "space_group": "Pnma", "property": "lattice thermal conductivity", "of": {"temperature_K": 600}, "method": {"name": "the phonons' Boltzmann equation with three-phonon, four-phonon and isotope scattering, and wave-like tunnelling between branches, on forces from r²SCAN", "program": "The DFT code, phono3py 4.13 and FourPhonon 1.3, with our own scripts for the force constants", "known_error": "In our test of r²SCAN near 300 K on 44 crystals that are bonded in three dimensions, it lay typically 13% above single crystals' measured values and 50% above polycrystals', and one in ten was off by a factor of 2."}, "notes": ["The conductivity is a mean over directions, for the perfect lattice as it is at 0 K, whether or not that survives to this temperature.", "The force constants were fitted to the forces in 58 randomly displaced supercells, with Born charges found by perturbation theory with r²SCAN.", "The strongest bonds set the cubic forces' share, which says little of a loosely held atom.", "The carriers' medians are weighted by the heat that each mode carries, and that of the free path needn't be the product of the other two. These medians follow whichever modes still carry the heat, so more scattering can raise them.", "Branches are counted from the lowest at each wavevector.", "The phonons' mesh has 325 wavevectors, and a listed mode's share of the heat is that of all its equivalent wavevectors together. The modes nearest Γ also stand for the longer waves that the mesh misses, so their shares, and those of the lowest frequencies, depend on the mesh. The four-phonon rates are sampled at random, so the lifetime and share of a mode that is scattered mostly that way can be far off.", "Tunnelling between branches is in the conductivity, and is left out of the shares of the heat and of the medians.", "An element's sites are numbered in the order in which the structure lists them.", "Wavevectors q are in the reciprocal axes of the conventional cell.", "The remaining notes are on the crystal's structure and ground state.", "The gap in r²SCAN is typically 20 to 30% too narrow, by our tests."], "structure": {"cell": {"a": 11.639, "b": 3.889, "c": 8.989}, "sites": [["Ca", "4c", 0.0898, 0.25, 0.1091], ["Ca", "4c", 0.17, 0.25, 0.5502], ["B", "4c", 0.3346, 0.25, 0.3185], ["N", "4c", 0.2871, 0.25, 0.1837], ["N", "4c", 0.3775, 0.25, 0.4575], ["Cl", "4c", 0.4387, 0.25, 0.8471]], "relaxed_in": "r²SCAN", "starting_structure": "a measured one from the Crystallography Open Database"}, "values": {"conductivity_W_per_m_K": 2.0, "conductivity_by_axis_W_per_m_K": {"a": 1.6, "b": 2.8, "c": 1.6}, "isotopically_pure_conductivity_W_per_m_K": 2.0, "conductivity_in_100_nm_grains_W_per_m_K": 1.8, "conductivity_by_axis_within_one_100_nm_grain_W_per_m_K": {"a": 1.5, "b": 2.6, "c": 1.4}, "frequency_below_which_heat_is_carried_in_100_nm_grains_cm-1": {"50%": 86, "90%": 219}, "percent_of_heat_by_the_lowest_three_branches_in_100_nm_grains": 50, "lattice_thermal_diffusivity_mm2_per_s": 0.92, "isochoric_heat_capacity_MJ_per_m3_K": 2.19, "heat_carriers": {"median_free_path_nm": 6.6, "median_speed_km_per_s": 2.8, "median_lifetime_ps": 2.6, "percent_of_heat_capacity_that_carries_half_the_heat": 1.7}, "frequency_below_which_heat_is_carried_cm-1": {"50%": 78, "90%": 206}, "percent_of_heat_by_frequency_cm-1": {"0 to 50": 28, "50 to 100": 37, "100 to 150": 19, "150 to 200": 5, "200 to 250": 4, "250 to 300": 2, "over 300": 4}, "percent_of_heat_by_branch": {"1": 16, "2": 23, "3": 16, "4": 7, "5": 5, "6": 3, "7 to 72": 30}, "modes_that_carry_the_most_heat": [{"branch": 2, "at": "q = (0, 1/13, 1/5)", "equivalent_wavevectors": 4, "frequency_cm-1": 35, "speed_km_per_s": 3.4, "lifetime_ps": 18, "percent_of_heat": 2.8}, {"branch": 3, "at": "q = (0, 0, 1/5)", "equivalent_wavevectors": 2, "frequency_cm-1": 49, "speed_km_per_s": 6.1, "lifetime_ps": 7.5, "percent_of_heat": 2.4}, {"branch": 3, "at": "q = (1/5, 1/13, 0)", "equivalent_wavevectors": 4, "frequency_cm-1": 54, "speed_km_per_s": 6.0, "lifetime_ps": 4.8, "percent_of_heat": 2.1}, {"branch": 2, "at": "q = (1/5, 1/13, 1/5)", "equivalent_wavevectors": 8, "frequency_cm-1": 39, "speed_km_per_s": 3.2, "lifetime_ps": 8.6, "percent_of_heat": 2.1}, {"branch": 3, "at": "q = (0, 1/13, 0)", "equivalent_wavevectors": 2, "frequency_cm-1": 41, "speed_km_per_s": 6.0, "lifetime_ps": 7.5, "percent_of_heat": 2.0}, {"branch": 3, "at": "q = (1/5, 0, 0)", "equivalent_wavevectors": 2, "frequency_cm-1": 36, "speed_km_per_s": 6.3, "lifetime_ps": 8.2, "percent_of_heat": 1.9}, {"branch": 3, "at": "q = (1/5, 0, 1/5)", "equivalent_wavevectors": 4, "frequency_cm-1": 58, "speed_km_per_s": 4.9, "lifetime_ps": 4.8, "percent_of_heat": 1.6}, {"branch": 2, "at": "q = (0, 1/13, 0)", "equivalent_wavevectors": 2, "frequency_cm-1": 23, "speed_km_per_s": 3.6, "lifetime_ps": 16, "percent_of_heat": 1.5}], "heat_capacity_weighted_anharmonic_linewidth_percent_of_frequency": 3.8, "that_linewidth_without_four_phonon_scattering_percent": 2.2, "cubic_forces_at_classical_thermal_displacements_percent_of_harmonic": 23, "four_phonon_percent_of_heat_carrying_phonons_scattering": 20, "tunnelling_percent_of_conductivity": 21}, "ground_state": {"method": "r²SCAN", "program": "dft", "energy_above_hull_meV_per_atom": 0, "magnetic_order": "none"}, "notes_on_the_results": {"notes": ["The conductivity would be 66% higher without four-phonon scattering, and 2% lower in the relaxation-time approximation. The rise without four-phonon scattering is more than those collisions' share suggests, partly since it rests on modes with little other scattering, which are sampled coarsely.", "Our own correction for the longest sound waves, which phono3py's mesh samples poorly, gives 9% of the conductivity.", "The grains' walls are taken to scatter every phonon. The conductivity in grains includes 0.42 W/(m K) of tunnelling, which was calculated again with the walls' scattering added to the modes' widths. The values by axis within one grain include tunnelling.", "Tunnelling isn't calculated again for the mean values without four-phonon scattering and with one isotope of each element, but is held at 0.42 W/(m K).", "By the fitted force constants, the lowest optical mode at Γ is 66 cm⁻¹, moving the atoms mostly along c, with 49% of its kinetic energy on Ca (32% on Ca2 and 17% on Ca1), 28% on Cl and 19% on N (11% on N1); and the lowest mode of the waves that double the cell, at q = (1/2, 0, 0), is 39 cm⁻¹, moving the atoms mostly along c, with 53% of its kinetic energy on Ca (30% on Ca2 and 23% on Ca1), 24% on Cl and 17% on N (10% on N1). Under 40 cm⁻¹ the fit can be off by tens of cm⁻¹, and can hide a weak instability. A mode can be low because its atoms are heavy, so these shares needn't show which atom is held most loosely.", "A separate calculation of its harmonic spectrum, by frozen waves, found no imaginary mode at its own wavevectors."]}, "run_times": {"this_property": ["Drawing of randomly displaced supercells: 2 s on 4 vCPUs (AMD EPYC).", "r²SCAN single point, 56 runs: from 8 s (72 atoms, 4 k-points) to 40 s (120 atoms, 2×2×2 k-mesh) on 16 vCPUs (AMD EPYC), summing to 12 min.", "r²SCAN single point, 6 runs (72 atoms, 2 k-points): 16 s each on 4 vCPUs (AMD EPYC), summing to 96 s.", "r²SCAN DFPT permittivity and Born charges with their ground state (24 atoms, 24 k-points, further k-points of its own for the field's response): 38 s on 4 vCPUs (Intel Xeon 6975P-C).", "phono3py and FourPhonon, phonon Boltzmann transport with three-phonon scattering and randomly sampled four-phonon processes, after a fit of force constants to given forces (24 atoms, 325 three-phonon q-points): 4.7 min on 16 vCPUs (AMD EPYC).", "Together these used 4.7 vCPU-hours."]}}